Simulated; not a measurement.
{"formula": "KInS2", "space_group": "C2/c", "property": "the gap in a hybrid whose share of exact exchange follows the crystal's screening", "method": {"name": "a dielectric-dependent hybrid, starting from the crystal as relaxed in r²SCAN+rVV10", "program": "dft", "run_in": "DD-r²SCANH with spin–orbit coupling", "in_general": "DD-r²SCANH is r²SCAN with a share 1/ε∞ of exact exchange at every range. Elements beyond Ni bring spin–orbit coupling, except beside some lanthanides. Zero-point motion, narrowing wide gaps by up to 1 eV, is omitted. Allowing for both, over 39 solids (Riemelmoser et al., 2026, Nat. Commun. 17, 8323) its mean error was 0.1 eV for gaps under 4.5 eV and 0.4 above. HSE06 rivals it only below 2 eV. The DFT code gives the permittivity and the levels, and our own scripts find the band edges among them.", "caveats": ["This hybrid has no fitted number, but its authors chose r²SCAN as its base by agreement with measured band gaps, and this crystal may have been among those compared."]}, "values": {"band_gap_by_DD-r²SCANH_in_eV": 4.16, "excess_of_the_least_direct_gap_over_the_band_gap_by_DD-r²SCANH_in_eV": 0, "electronic_permittivity_by_r²SCAN": 4.07}, "structure": {"cell": {"a": 10.991, "b": 10.99, "c": 14.999, "beta": 101.72}, "sites": [["K", "8f", 0.0412, 0.1966, 0.3819], ["K", "8f", 0.2089, 0.4506, 0.1195], ["In", "8f", 0.0992, 0.1827, 0.6549], ["In", "8f", 0.1497, 0.4309, 0.8479], ["S", "4e", 0, 0.4336, 0.25], ["S", "4e", 0, 0.9536, 0.25], ["S", "8f", 0.0443, 0.3146, 0.9494], ["S", "8f", 0.2008, 0.0627, 0.5522], ["S", "8f", 0.2387, 0.1959, 0.2447]], "relaxed_in": "r²SCAN+rVV10", "starting_structure": "a measured one from the Crystallography Open Database"}, "notes_on_the_results": {"notes": ["The DFT code calculated the crystal as relaxed in r²SCAN+rVV10, with no atom moved, in the dielectric-dependent hybrid DD-r²SCANH, which here is r²SCAN with 24.5% exact exchange at every range.", "That share is the inverse of the electronic permittivity, which by perturbation theory in r²SCAN is 4.07, the mean of the principal values 3.84, 4.19 and 4.19.", "Band gap in DD-r²SCANH, with spin–orbit coupling: 4.16 eV, direct, at Γ. Without the coupling the band gap is 4.19 eV. The change that the coupling makes was found on a coarser k-mesh."]}, "run_times": {"this_calculation": ["r²SCAN DFPT permittivity and Born charges with their ground state (32 atoms, 24 k-points, further k-points of its own for the field's response): 92 s on 16 vCPUs (Intel Xeon).", "r²SCAN-based global hybrid single point with band energies, 2 runs (32 atoms): 2.7 min (12 k-points, bands at 3 k-points) and 3.6 min (9 k-points, bands at 5 k-points) on 32 vCPUs.", "r²SCAN+SOC single point with band energies (32 atoms, 9 k-points, with a search for the band edges over many further k-points): 19 s on 16 vCPUs (AMD EPYC).", "r²SCAN-based global hybrid+SOC single point (32 atoms, 9 k-points): 26 min on 32 vCPUs (Intel Xeon).", "Together these used 18 vCPU-hours."]}}